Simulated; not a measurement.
{"film": "amorphous Ga–Zn oxide (Ga:Zn = 5:1)", "defect": "an oxygen vacancy", "method": "Plane-wave PAW DFT in VASP 6.6.1, with the potentials In_d, Ga_d_GW, Zn, O and H, at 450 eV, in a periodic amorphous cell of about 72 metal atoms, made self-consistent at the one k-point (¼, ¼, ¼). Each run begins with a rough one in PBEsol, which in a charged cell gives a BRMIX warning, as it starts from neutral atoms. Every run is a single point at a structure that r²SCAN relaxed in our DFT code, in a cell that a learned potential had quenched. A defect's structure is a minimum from a search about one site. It needn't be the lowest there, nor its charge the stable one. The cell has one defect for about 100 O, and a uniform background cancels any charge. Its O are matched to the perfect film's by the least movement, which also names any vacant site, and a distance from the defect is from the nearest of that site and its H. r²SCAN and LAK are meta-GGAs, and HSE06 is a screened hybrid. A hyperfine coupling, as ESR or ENDOR sees it, is between the cell's one unpaired electron and a nucleus, with the atoms at rest, scalar relativity and no spin–orbit coupling. It has an isotropic (Fermi contact) part and a dipolar one, and its principal values include both. The core's polarisation is included for O, and left out for the metals. The nuclear g-factors are 5.586 for ¹H, −0.758 for ¹⁷O, 1.231 for ¹¹⁵In, 1.344 for ⁶⁹Ga and 0.350 for ⁶⁷Zn, from PySCF's table. An atom's spin is that within its own sphere, so the atoms' spins add up to less than one, and H's small sphere holds only about 37% of a neutral H atom's. The spread is the share of the atoms over which the spin lies, by the participation ratio of their spins' sizes. The pattern's standard deviation is that in field of all the ESR lines together, resolved splittings included, from the couplings of all the cell's In, Ga and H, taken as those isotopes, over all directions, at a g of 2 and in a much greater field. It isn't one line's width, and where one nucleus gives most of it, ESR may see separate lines. In, Ga and Zn count as bonded to O within 2.65, 2.35 and 2.5 Å, and to H within 2.45, 2.2 and 2.25, and H to O within 1.3.", "film's_making": "The film is modelled by 8 cubic, periodic and stoichiometric cells of 174 atoms, with no surface and no hydrogen of their own. A learned potential cooled each from a melt, at 10 K/ps from 1,900 to 700 K, at no pressure. r²SCAN relaxed the cells to zero pressure, though a cube keeps a shear stress of about 1 GPa, and aged them: it put a vacancy (neutral, and +2) or a proton at each O, or a hydride beside each metal atom, relaxed, undid that and relaxed again, and kept any form that was over 0.04 eV lower with no O–O or metal–metal bond. A wider search can still find lower ones. A sputtered or ALD film isn't made so, and its structure may differ.", "known_errors": "Such a form is almost never the stable one, and many sites have none. Of about 2,100, 99% lay over the mean of the two neighbouring charges in HSE06, and a neutral H atom by 1.7 to 3.2 eV. In eight small radicals in r²SCAN, each element's largest principal values were on average within 3% of those of PySCF with all electrons. In another, whose spin lies in a p orbital of O, r²SCAN's isotropic part there was 50% too large, and HSE06's 4%. At a Zn with spin in its d shell, the core's term that is left out can exceed the isotropic coupling. In six defects' cells in r²SCAN, four k-points moved the largest isotropic coupling by at most 3%, though in three the gap closed, so a larger cell, which wasn't tried, might not hold the electron so. LAK's and HSE06's values are at r²SCAN's structure, and would differ at their own. No second code has repeated a film.", "lab_check": "Against the largest principal values at ten nuclei, of interstitial Zn in ZnSe, H in CaF₂, muonium in MgO and the radicals ZnH, GaO and InO, HSE06's median miss was 5%, with eight within 30%, which passes our bars of 15% and three quarters. r²SCAN's was 5%, and LAK's 6%. But the only Ga and In among them, in GaO and InO, were 46 and 68% too small in HSE06, 30 and 44% in r²SCAN, and 10 and 12% in LAK. We found no measured coupling of a vacancy, or in a film.", "series": "Hyperfine couplings: oxygen vacancies in amorphous Ga–Zn oxide (Ga:Zn = 5:1)", "cell": {"name": "cell 6, site 113", "atoms_with_no_defect": "Ga60 Zn12 O102", "side_Å": 12.78, "film's_density_g/cm³": 5.2}, "charge": "+1", "metals_about_the_vacant_site_in_the_perfect_film": "Ga3", "about_this_form": ["This form is a minimum in r²SCAN, but not in HSE06. Relaxing it in HSE06 in our DFT code led to another structure, with a move of 0.6 Å and a formation energy about 0.1 eV lower. All values here, HSE06's included, are at r²SCAN's structure."], "electrons": "one more than O²⁻, OH⁻, H⁻ and H₂ need", "spin's_spread": {"r²SCAN": 0.05, "LAK": 0.049, "HSE06": 0.042}, "atom_with_the_most_spin_in_its_sphere": {"r²SCAN": "Ga 0", "LAK": "Ga 0", "HSE06": "Ga 0"}, "nuclei,_which_are_any_H_and_the_atoms_with_the_most_spin_or_contact_density": [{"nucleus": "⁶⁹Ga of atom 0", "neighbours": "O at 1.82, 1.83 and 1.89 Å; nearest metal Ga at 2.72 Å", "from_the_defect_Å": 1.71, "in_the_perfect_film": "O at 1.83, 1.83, 1.83 and 1.84 Å; nearest metal Ga at 2.76 Å", "moved_from_there_Å": 0.14, "spin_in_s,_p_and_d": {"r²SCAN": "0.048 0.086 0.011", "LAK": "0.050 0.087 0.011", "HSE06": "0.054 0.095 0.012"}, "isotropic_coupling_MHz": {"r²SCAN": 881, "LAK": 921, "HSE06": 968}, "principal_values_MHz": {"r²SCAN": [822, 825, 997], "LAK": [858, 860, 1047], "HSE06": [904, 906, 1094]}}, {"nucleus": "⁶⁹Ga of atom 54", "neighbours": "O at 1.81, 1.81 and 1.86 Å; nearest metal Ga at 2.72 Å", "from_the_defect_Å": 1.59, "in_the_perfect_film": "O at 1.81, 1.82, 1.84 and 1.85 Å; nearest metal Ga at 3.00 Å", "moved_from_there_Å": 0.39, "spin_in_s,_p_and_d": {"r²SCAN": "0.038 0.082 0.015", "LAK": "0.039 0.082 0.015", "HSE06": "0.042 0.090 0.016"}, "isotropic_coupling_MHz": {"r²SCAN": 696, "LAK": 708, "HSE06": 752}, "principal_values_MHz": {"r²SCAN": [636, 640, 812], "LAK": [645, 647, 834], "HSE06": [687, 690, 877]}}, {"nucleus": "¹⁷O of atom 79", "neighbours_(and_how_many_O_each_metal_has)": "Ga at 1.81 Å (3 O), Ga at 1.86 Å (4 O), Zn at 2.03 Å (3 O)", "from_the_defect_Å": 2.88, "in_the_perfect_film": "Ga at 1.82 Å (4 O), Ga at 1.84 Å (4 O), Zn at 2.00 Å (3 O)", "moved_from_there_Å": 0.23, "spin_in_s,_p_and_d": {"r²SCAN": "0.004 0.107 0.000", "LAK": "0.005 0.106 0.000", "HSE06": "0.005 0.103 0.000"}, "isotropic_coupling_MHz": {"r²SCAN": -32.6, "HSE06": -33.3}, "principal_values_MHz": {"r²SCAN": [-10.6, -11.6, -75.5], "LAK": [-18.5, -19.5, -78.9], "HSE06": [-12.2, -13.1, -74.7]}}, {"nucleus": "¹⁷O of atom 127", "neighbours_(and_how_many_O_each_metal_has)": "Ga at 1.86 Å (4 O), Ga at 1.89 Å (3 O), Ga at 1.91 Å (5 O)", "from_the_defect_Å": 3.21, "in_the_perfect_film": "Ga at 1.84 Å (4 O), Ga at 1.85 Å (4 O), Ga at 1.94 Å (5 O)", "moved_from_there_Å": 0.04, "spin_in_s,_p_and_d": {"r²SCAN": "0.002 0.044 0.000", "LAK": "0.002 0.046 0.000", "HSE06": "0.002 0.043 0.000"}, "isotropic_coupling_MHz": {"r²SCAN": -16.7, "LAK": -19.8, "HSE06": -17.3}, "principal_values_MHz": {"r²SCAN": [-7.5, -7.7, -34.8], "LAK": [-10.9, -11.2, -37.4], "HSE06": [-8.3, -8.5, -35.1]}}, {"nucleus": "⁶⁷Zn of atom 69", "neighbours": "O at 1.88, 1.89 and 2.03 Å; nearest metal Ga at 3.02 Å", "from_the_defect_Å": 3.93, "in_the_perfect_film": "O at 1.88, 1.89 and 2.00 Å; nearest metal Ga at 3.02 Å", "moved_from_there_Å": 0.11, "spin_in_s,_p_and_d": {"r²SCAN": "-0.001 -0.001 0.005", "LAK": "-0.001 -0.001 0.004", "HSE06": "-0.001 0.000 0.002"}, "isotropic_coupling_MHz": {"r²SCAN": -6.3, "LAK": -5.3, "HSE06": -4.4}, "principal_values_MHz": {"r²SCAN": [-5.4, -5.9, -7.5], "LAK": [-4.6, -5.0, -6.3], "HSE06": [-3.9, -4.4, -5.0]}}, {"nucleus": "⁶⁹Ga of atom 24", "from_the_defect_Å": 3.8, "moved_from_there_Å": 0.09, "spin_in_s,_p_and_d": {"r²SCAN": "-0.001 -0.001 0.000", "LAK": "-0.001 -0.001 0.000", "HSE06": "-0.001 -0.001 0.000"}, "isotropic_coupling_MHz": {"r²SCAN": -11.9, "LAK": -13.9, "HSE06": -9.7}, "principal_values_MHz": {"r²SCAN": [-11.5, -12.0, -12.2], "LAK": [-13.5, -14.0, -14.3], "HSE06": [-9.2, -9.8, -10.0]}}], "ESR_pattern's_standard_deviation_mT": {"whole": {"r²SCAN": 45.1, "LAK": 46.7, "HSE06": 49.2}, "without_the_nucleus_that_adds_most": {"r²SCAN": 28.0, "LAK": 28.5, "HSE06": 30.2}}, "run_times": ["r²SCAN single point with spin, and hyperfine couplings, in VASP (173 atoms): 1,364 s on 16 vCPUs (AMD EPYC).", "LAK single point with spin, and hyperfine couplings, in VASP (173 atoms): 2,194 s on 16 vCPUs (AMD EPYC).", "HSE06 single point with spin, and hyperfine couplings, in VASP (173 atoms): 4,606 s on 32 vCPUs (AMD EPYC)."]}